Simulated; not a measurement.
{"formula": "NaCePu2Se4", "space_group": "P2/m", "property": "plasma frequency and Fermi velocity", "method": {"name": "r²SCAN+rVV10", "program": "The DFT code and BoltzTraP2 26.3.1", "known_error": "In our tests on 28 metals, its plasma frequencies missed the measured ones by 13% in the median and were mostly too high, most of all in the magnets Fe and FeSn, at 1.7 and 2.6 times the measured."}, "notes": ["BoltzTraP2 interpolated the bands from 380 irreducible k-points. The sums over the Fermi surface are at 300 K, without spin–orbit coupling. The plasma frequency is Drude's, unscreened. All electrons are taken to have one mean free path λ, which isn't calculated. Correlations that make electrons heavier are left out.", "In reality an actinide's 5f bands are much changed by spin–orbit coupling and by correlation, which are left out, so these figures are only a rough guide wherever those bands reach the Fermi level.", "These are the figures of the magnetic order that is given, and can change much with that order.", "Where Ce's 4f states lie at the Fermi level, their correlation can make the real velocity and plasma frequency far lower.", "The remaining notes are on the crystal's structure and ground state.", "r²SCAN leaves the 4f electron of trivalent Ce at the Fermi level, which can make an insulator a metal. A partly filled 4f shell has several states in r²SCAN, and a calculation can end in one that is up to 0.1 eV per atom above the lowest.", "A partly filled 5f shell has several states in r²SCAN, and a calculation can end in one that is up to 0.1 eV per atom above the lowest, with another gap and another ranking of the magnetic orders. In our tests, r²SCAN's volumes for metals with moments on plutonium ran from 6% too small to 10% too large.", "The ground state's moments on plutonium are the spins alone, without the orbital moments that spin–orbit coupling brings. The real moments on plutonium, and their order, may be quite different, and in many such metals they vanish.", "DFT can miss strong correlation in the 5f bands of plutonium, so the real states at the Fermi level may be quite different.", "r²SCAN+rVV10 can give a metal moments that are too large, or that the real one lacks, and can choose the wrong order."], "caution": "Some of these results are doubtful; see the notes after them.", "structure": {"cell": {"a": 7.205, "b": 4.185, "c": 7.358, "beta": 109.13}, "sites": [["Na", "1a", 0, 0, 0], ["Ce", "1e", 0.5, 0.5, 0], ["Pu", "1f", 0, 0.5, 0.5], ["Pu", "1g", 0.5, 0, 0.5], ["Se", "2m", 0.2466, 0, 0.7476], ["Se", "2n", 0.251, 0.5, 0.2525]], "relaxed_in": "r²SCAN+rVV10", "starting_structure": "a calculated one from the Alexandria database"}, "values": {"plasma_frequency_eV": 0.86, "rms_fermi_velocity_1e5_m_per_s": 1.3, "resistivity_times_mean_free_path_1e-16_ohm_m2": 91.6, "lowest_plasma_frequency_eV": 0.24, "highest_plasma_frequency_eV": 1.41, "resistivity_times_mean_free_path_along_best_axis_1e-16_ohm_m2": 34.3, "resistivity_times_mean_free_path_along_worst_axis_1e-16_ohm_m2": null}, "ground_state": {"method": "r²SCAN+rVV10", "program": "dft", "energy_above_hull_meV_per_atom": 15, "magnetic_order": "antiferromagnetic"}, "notes_on_the_results": {"notes": ["The plasma frequency is 1.41 eV along b, 0.42 at 2° from a and 0.24 at 2° from the normal to the ab plane, with a root mean square of 0.86. On their own k-mesh, these sums have 0.44 states per eV and atom at the Fermi level.", "The resistivity times λ is 34.3 × 10⁻¹⁶ Ω m² along b, 358 at 3° from a and 1200 at 3° from the normal to the ab plane, with a harmonic mean of 91.6. A product of over 999 isn't given as a value, since it is only rough, and the k-mesh's noise can make it far too low.", "Its free electrons move almost only along one direction. Such a metal often opens a gap by a Peierls distortion, which needs a larger cell or less symmetry than the relaxation allows."]}, "run_times": {"this_property": ["r²SCAN+rVV10 single point with band energies, 5 runs (16 atoms, 216 k-points, spin-polarised): from 5.3 min (bands at 147 k-points) to 23 min (bands at 380 k-points) on 16 vCPUs, summing to 64 min.", "BoltzTraP2, band interpolation and Boltzmann transport, 3 runs (16 atoms, 22 bands): from 3 s (147 irreducible k-points) to 6 s (380 irreducible k-points) on 4 vCPUs (AMD EPYC), summing to 13 s.", "Together these used 17 vCPU-hours."]}}